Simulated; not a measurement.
{"formula": "TlLuGeS3", "space_group": "P2_1/m", "property": "band gap under pressure", "method": {"name": "r²SCAN+rVV10, from cells of slightly less and more volume with the shape and atoms relaxed, at 0 K", "program": "dft", "known_error": "In our tests of r²SCAN on nine mostly stiff crystals without moments, the gap's dE/d ln V was on average 1.0 eV from the measured one and its dE/dP 7 meV per GPa, though a soft crystal's error per GPa can be many times that."}, "notes": ["The slopes leave out spin–orbit coupling, which can change them.", "The remaining notes are on the crystal's structure and ground state.", "The gap in r²SCAN+rVV10 is typically 20 to 30% too narrow, by our tests."], "structure": {"cell": {"a": 8.069, "b": 3.79, "c": 10.435, "beta": 107.49}, "sites": [["Tl", "2e", 0.2402, 0.25, 0.2758], ["Lu", "2e", 0.6392, 0.25, 0.1538], ["Ge", "2e", 0.1393, 0.25, 0.5594], ["S", "2e", 0.1161, 0.25, 0.7772], ["S", "2e", 0.6053, 0.25, 0.8945], ["S", "2e", 0.6571, 0.25, 0.4153]], "relaxed_in": "r²SCAN+rVV10", "starting_structure": "a calculated one from the Open Quantum Materials Database"}, "values": {"gap_slope_with_pressure_meV_per_GPa": -35.0, "gap_slope_with_log_volume_eV": 1.2, "least_direct_gap_slope_with_log_volume_eV": 1.01, "hydrostatic_bulk_modulus_GPa": 34.4}, "ground_state": {"method": "r²SCAN+rVV10", "program": "dft", "energy_above_hull_meV_per_atom": 33, "band_gap_eV": 1.24, "band_gap_with_spin_orbit_eV": 1.22, "magnetic_order": "none"}, "notes_on_the_results": {"notes": ["With 2% less and more volume (steps of 0.02 in ln V), and the shape and atoms relaxed, the pressure changes by +0.73 and −0.65 GPa, which is a bulk modulus of 34.4 GPa. Each 1% of volume changes a by 0.47%, b by 0.20% and c by 0.38%, and the angles too.", "The r²SCAN+rVV10 gap changes by −26 meV when squeezed and by +22 meV when stretched, so dE/d ln V is 1.20 eV and dE/dP is −35.0 meV per GPa.", "The least direct gap changes by −23 meV when squeezed and by +17 meV when stretched, so its dE/d ln V is 1.01 eV and its dE/dP is −29.3 meV per GPa."]}, "run_times": {"this_property": ["r²SCAN+rVV10 relaxation in a fixed cell, 9 runs (12 atoms, 120 k-points): from 15 s to 26 s (both of those: 4 steps) on 16 vCPUs (Intel Xeon), summing to 3.4 min.", "r²SCAN+rVV10 single point with band energies, 3 runs (12 atoms, bands at 51 k-points): from 9 s (36 k-points) to 15 s (30 k-points) on 16 vCPUs (Intel Xeon), summing to 34 s.", "Together these used 63 vCPU-minutes."]}}